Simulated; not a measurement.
{"property": "adsorption energy", "adsorbate": "MgCp2", "adsorbate_name": "bis(cyclopentadienyl)magnesium", "adsorbate_formula": "C10H10Mg", "surface": "bare Al(111)", "series": ["Adsorption of the compounds MCp2 on bare Al(111), changing the central atom M", "Adsorption of MgCp2 on the close-packed faces of bare metals, changing the metal"], "definition": "The energy of the slab with one adsorbate, less those of the relaxed clean slab and the free adsorbate, so that a negative one means binding. It has no zero-point, thermal or spin–orbit term.", "method": "Plane-wave PAW DFT, with a dipole correction and Gaussian smearing of 0.2 eV, extrapolated to none. r²SCAN+rVV10 relaxed the slabs at a cutoff of 570 eV with a shifted 2×2 mesh, and their energies are single points with a Γ-centred 3×3 mesh. rev-vdW-DF2 and vdW-DF2 each relaxed the lowest structure and its references again, with no search of its own (so a looser form may be lower in it) and with the slab scaled to its own lattice, at 510 eV (570 for vdW-DF2). The free adsorbate is in a box, at Γ with 0.01 eV of smearing, relaxed from a conformer that the learned potential OrbMol chose. The DFT code's cutoffs are the middle of a smooth edge, and its single points have its search for lower electronic states. The slab's runs have no spin.", "slab": "The slab was cut from the bulk crystal, with 4 atomic layers. The lowest 2 are held at the bulk's places. Its cell has 64 Al, and one adsorbate on one side, which is 0.91 per nm².", "search": "The learned potential PET-MAD with D3 and another learned potential proposed poses from 240 starts and 48 further moves. DFT took a few steps in 14 trials, and went on to relax 4. The search was for the whole molecule, and didn't look for its reactions, whose products may lie much lower. A further search with PET-MAD, from 80 more starts, let the molecule's ligands slip on its metal, and DFT's trials include its best whole poses. Starts were put in contact, so a barrier may lie between the gas and a structure here.", "known_errors": "Against 16 measured energies of NH₃ and small organic molecules on Cu, Ag, Au and Pt, r²SCAN+rVV10 failed our check. It missed them by 0.22 eV on average (31% of their mean), always binding too strongly, and changes between like cases by 0.22 eV (42%). The other methods' errors in the energies were 11% in rev-vdW-DF2, 34% in vdW-DF2 and 55% in RPBE (4 cases). None of those adsorbates had Mg. Against the RPA on its own structures, on Cu, Ru, Mo and TiN, r²SCAN+rVV10 bound molecules more strongly by 0.42 eV on average (44%, in 38 cases), and atoms and radicals by 0.45 eV (12%, in 17). rev-vdW-DF2 did so by 21% and 13%. In 70 random cases, two searches that were at least as thorough as this one differed by over 0.05 eV in five (by up to 1.2 eV, or about 50%), and in a sixth only one of them found a minimum with the molecule whole. So a lower structure is missed in a few per cent or more. In 25 cases, 1.3 to 2 times the area moved the energy by 0.02 eV on average (1%), and 0.19 at most. On ten metallic faces two more held layers moved CO's and O's energies by 0.06 eV on average (2%), and by 0.13 at most.", "adsorption_energy_eV": {"r²SCAN+rVV10": -0.56, "rev-vdW-DF2": -0.57, "vdW-DF2": -0.47}, "agreement": "The 3 functionals agree on the sign. They span 0.10 eV, or 18% of r²SCAN+rVV10's value.", "log10_of_the_desorption_rate_per_s": {"about": "Only an estimate, which takes the binding energy for the barrier. Its prefactor of 1e16 per second is assumed, and could be off by two or three powers of ten. Each 0.1 eV of error in the energy is about another, and r²SCAN+rVV10 mostly binds too strongly, so the true rate is probably higher, and may lie outside the range. A reaction may come first.", "150 °C": {"r²SCAN+rVV10": 9, "range_over_the_functionals": [9, 10]}, "300 °C": {"r²SCAN+rVV10": 11, "range_over_the_functionals": [11, 12]}}, "in_r²SCAN+rVV10": {"geometry": {"about": "A bond here is a distance within 0.4 Å of the sum of two covalent radii, or 0.3 Å with H.", "binding": "No atom of it is within bonding distance of the surface, and it has no ordinary hydrogen bond.", "pair_that_comes_nearest_to_a_bond_ang": {"adsorbate C to surface Al": 3.34}, "height_of_its_lowest_C_over_the_outermost_Al_ang": 3.29, "its_most_changed_bonds_free_and_adsorbed_ang": {"Mg–C": [[2.322, 2.338], [2.322, 2.336], [2.322, 2.335], [2.322, 2.335]]}, "largest_move_in_the_slab_but_for_H_ang": {"Al": 0.04}, "shortest_distance_to_its_periodic_images_ang": 6.93}, "parts_of_the_energy_eV": {"straining_the_slab": 0.0, "straining_the_adsorbate": 0.0, "joining_the_two_in_those_shapes": -0.56}, "rVV10's_term_within_the_whole_eV": -0.33, "bader_charges_e": {"warning": "Some basins in these runs were ill defined or lay off the nuclei, so these charges are less sure than usual.", "net_on_the_adsorbate's_atoms": -0.01}, "dipole_of_the_free_adsorbate_debye": 0.0, "work_function_clean_and_covered_eV": [4.17, 3.71], "other_relaxed_structures": [{"binding": "No atom of it is within bonding distance of the surface, and it has no ordinary hydrogen bond.", "energy_from_the_same_zero_eV": -0.44}, {"binding": "1 of its C is bonded to 1 Al of the surface; its Mg is bonded to 1 Al of the surface. Within the adsorbate 3 Mg–C bonds opened.", "closest_bonds": ["adsorbate C (which had bonds to 2 C, 1 H and 1 Mg) to surface Al, 2.23 Å", "adsorbate Mg (which had bonds to 10 C) to surface Al, 3.00 Å"], "energy_from_the_same_zero_eV": -0.22}], "structure": {"about": "In Å, from the slab's nearest atom, with z along the outward normal.", "cell_ang": [[11.281, 0.0, 0.0], [-5.641, 9.77, 0.0], [0.0, 0.0, 28.0]], "adsorbate": ["Mg 1.37 -0.81 5.32", "C 1.78 0.32 3.32", "C 0.42 -0.08 3.31", "C 0.38 -1.50 3.32", "C 1.71 -1.97 3.32", "C 2.58 -0.85 3.32", "H 2.14 1.34 3.30", "H -0.44 0.58 3.30", "H -0.51 -2.11 3.31", "H 2.02 -3.01 3.32", "H 3.66 -0.88 3.32", "C 0.22 -1.19 7.29", "C 1.38 -2.00 7.30", "C 2.52 -1.15 7.30", "C 2.06 0.19 7.29", "C 0.64 0.17 7.28", "H -0.80 -1.54 7.30", "H 1.40 -3.08 7.32", "H 3.55 -1.47 7.32", "H 2.68 1.07 7.30", "H -0.01 1.03 7.29"], "nearest_atoms_of_the_slab": ["Al 0.00 0.00 0.00", "Al 1.41 -2.44 -0.01", "Al 2.82 0.00 -0.01", "Al -1.42 -2.44 -0.01", "Al 1.41 2.45 -0.01", "Al 4.24 -2.45 0.02", "Al 2.82 -4.88 0.04", "Al -1.41 2.44 0.04", "Al 5.64 0.00 0.04", "Al 4.23 2.44 0.01"]}}, "as_the_other_functionals_relaxed_it": {"rev-vdW-DF2": {"lattice_longer_by_percent": 1.3, "distance_from_its_C_to_Al_ang": 3.24}, "vdW-DF2": {"lattice_longer_by_percent": 2.6, "distance_from_its_C_to_Al_ang": 3.67}}, "orbital_levels_from_the_vacuum_eV": {"about": "An empty level within 1.2 eV of the vacuum is left out.", "r²SCAN+rVV10": {"free_adsorbate": {"highest_filled": -5.53}}}, "runs_below": "They are those on the slab with its adsorbate, and any that ran out of memory. The references' had like inputs, and are left out with their warnings. The first steps were stopped after six on purpose, which the DFT code can call a failure.", "run_times": ["relaxations with a learned potential, and not DFT (85 atoms): 36 s on one shared H100.", "search for poses with the learned potential PET-MAD-S 1.6.0 and D3, 2 runs (85 atoms): 1,110 to 1,469 s each on 16 vCPUs (AMD EPYC, Intel Xeon).", "r²SCAN+rVV10 first steps from several poses in the DFT code, 4 runs (85 atoms): 466 to 699 s each on 8 vCPUs (Intel Xeon).", "r²SCAN+rVV10 relaxation, 3 runs (85 atoms): 79 to 287 s each on 8 vCPUs (Intel Xeon).", "r²SCAN+rVV10 single point, 3 runs (85 atoms): 87 to 117 s each on 8 vCPUs (AMD EPYC, Intel Xeon).", "rev-vdW-DF2 relaxation (85 atoms): 150 s on 8 vCPUs (AMD EPYC).", "rev-vdW-DF2 single point (85 atoms): 90 s on 8 vCPUs (Intel Xeon).", "vdW-DF2 relaxation (85 atoms): 142 s on 8 vCPUs (AMD EPYC).", "vdW-DF2 single point (85 atoms): 126 s on 8 vCPUs (Intel Xeon)."]}